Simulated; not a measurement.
{"formula": "Ta2W2O11", "space_group": "C2", "property": "Raman spectrum", "method": {"name": "harmonic modes at Γ, from force constants, Born charges and Raman tensors by perturbation theory in r²SCAN, with Placzek's formula for a powder's areas at 532 nm and 300 K, off resonance", "program": "The DFT code, with our own scripts for the modes, their symmetries and their areas", "known_error": "In our tests on 40 insulators, half of 110 measured Raman lines were met within 1.4%, and nine in ten within 7%; none of those crystals had an imaginary mode at Γ."}, "notes": ["Strongest means of largest area. Widths aren't calculated, and a narrow line may stand taller.", "A mode whose frequency is imaginary or zero has no Raman strength.", "Only a few kinds of bond are examined in naming a mode's motion, so it may also stretch others.", "Polar modes are given at their transverse frequencies, with only the Raman area that is scattered within about 15 cm⁻¹ of those. Their longitudinal and oblique waves scatter at other frequencies, and are left out of the lines, the total and the shares.", "A negative frequency is an imaginary one.", "Stability away from Γ wasn't calculated.", "The values leave out spin–orbit coupling.", "The remaining notes are on the crystal's structure and ground state.", "The gap in r²SCAN is typically 20 to 30% too narrow, by our tests.", "With spin–orbit coupling a gap in r²SCAN is usually too narrow, so it needn't be nearer the real one than the gap without."], "caution": "Some of these results are doubtful; see the notes after them.", "structure": {"cell": {"a": 12.588, "b": 7.232, "c": 13.861, "beta": 114.86}, "sites": [["Ta", "4c", 0.2332, 0, 0.2717], ["Ta", "4c", 0.2492, 0.3315, 0.9613], ["W", "2a", 0, 0.1079, 0], ["W", "2b", 0, 0.5818, 0.5], ["W", "4c", 0.2296, 0.2729, 0.4878], ["O", "4c", 0.0904, 0.3635, 0.4727], ["O", "4c", 0.095, 0.2693, 0.9717], ["O", "4c", 0.0976, 0.7361, 0.4765], ["O", "4c", 0.0937, 0.9031, 0.98], ["O", "4c", 0.1058, 0.0885, 0.1491], ["O", "4c", 0.1054, 0.5605, 0.646], ["O", "4c", 0.1995, 0.8343, 0.3528], ["O", "4c", 0.2021, 0.2155, 0.3522], ["O", "4c", 0.2136, 0.5807, 0.9925], ["O", "4c", 0.2201, 0.3408, 0.8185], ["O", "4c", 0.222, 0.0346, 0.5246]], "relaxed_in": "r²SCAN", "starting_structure": "a calculated one from the Alexandria database"}, "values": {"lines_allowed_by_symmetry": 87, "strongest_line_cm-1": null, "strongest_line_percent_of_area": null, "strongest_line_efficiency_1e-9_per_cm_per_sr": null, "total_efficiency_1e-9_per_cm_per_sr": null, "lines": [{"frequency_cm-1": -27, "symmetry": "B", "area_percent_of_strongest": null, "kinetic_energy_and_motion": "O 53%, Ta 26%, W 20%"}, {"frequency_cm-1": 34, "symmetry": "A", "area_percent_of_strongest": null, "kinetic_energy_and_motion": "W 54%, Ta 28%, O 19%"}, {"frequency_cm-1": 54, "symmetry": "B", "area_percent_of_strongest": null, "kinetic_energy_and_motion": "W 46%, Ta 29%, O 25%"}, {"frequency_cm-1": 62, "symmetry": "A", "area_percent_of_strongest": null, "kinetic_energy_and_motion": "Ta 52%, W 34%"}, {"frequency_cm-1": 70, "symmetry": "A", "area_percent_of_strongest": null, "kinetic_energy_and_motion": "Ta 56%, W 31%"}, {"frequency_cm-1": 76, "symmetry": "B", "area_percent_of_strongest": null, "kinetic_energy_and_motion": "Ta 48%, W 30%, O 22%"}, {"frequency_cm-1": 93, "symmetry": "A", "area_percent_of_strongest": null, "kinetic_energy_and_motion": "W 71%, Ta 17%"}, {"frequency_cm-1": 100, "symmetry": "B", "area_percent_of_strongest": null, "kinetic_energy_and_motion": "Ta 53%, W 27%, O 20%"}, {"frequency_cm-1": 111, "symmetry": "B", "area_percent_of_strongest": null, "kinetic_energy_and_motion": "Ta 46%, O 39%"}, {"frequency_cm-1": 112, "symmetry": "A", "area_percent_of_strongest": null, "kinetic_energy_and_motion": "Ta 55%, O 39%"}, {"frequency_cm-1": 114, "symmetry": "A", "area_percent_of_strongest": null, "kinetic_energy_and_motion": "Ta 54%, O 38%"}, {"frequency_cm-1": 131, "symmetry": "B", "area_percent_of_strongest": null, "kinetic_energy_and_motion": "W 57%, O 31%"}, {"frequency_cm-1": 136, "symmetry": "A", "area_percent_of_strongest": null, "kinetic_energy_and_motion": "W 54%, O 30%, Ta 16%"}, {"frequency_cm-1": 143, "symmetry": "B", "area_percent_of_strongest": null, "kinetic_energy_and_motion": "W 45%, O 28%, Ta 27%"}, {"frequency_cm-1": 152, "symmetry": "A", "area_percent_of_strongest": null, "kinetic_energy_and_motion": "O 61%, W 20%, Ta 18%"}, {"frequency_cm-1": 152, "symmetry": "B", "area_percent_of_strongest": null, "kinetic_energy_and_motion": "O 47%, W 31%, Ta 22%"}, {"frequency_cm-1": 163, "symmetry": "A", "area_percent_of_strongest": null, "kinetic_energy_and_motion": "W 56%, O 37%"}, {"frequency_cm-1": 165, "symmetry": "A", "area_percent_of_strongest": null, "kinetic_energy_and_motion": "Ta 65%, O 28%"}, {"frequency_cm-1": 181, "symmetry": "B", "area_percent_of_strongest": null, "kinetic_energy_and_motion": "O 49%, W 43%"}, {"frequency_cm-1": 181, "symmetry": "A", "area_percent_of_strongest": null, "kinetic_energy_and_motion": "O 74%, Ta 17%"}, {"frequency_cm-1": 185, "symmetry": "B", "area_percent_of_strongest": null, "kinetic_energy_and_motion": "O 67%, W 26%"}, {"frequency_cm-1": 197, "symmetry": "B", "area_percent_of_strongest": null, "kinetic_energy_and_motion": "O 47%, Ta 36%, W 17%"}, {"frequency_cm-1": 203, "symmetry": "A", "area_percent_of_strongest": null, "kinetic_energy_and_motion": "O 57%, Ta 37%"}, {"frequency_cm-1": 223, "symmetry": "B", "area_percent_of_strongest": null, "kinetic_energy_and_motion": "O 89%"}, {"frequency_cm-1": 223, "symmetry": "B", "area_percent_of_strongest": null, "kinetic_energy_and_motion": "O 82%"}, {"frequency_cm-1": 224, "symmetry": "A", "area_percent_of_strongest": null, "kinetic_energy_and_motion": "O 73%, Ta 22%"}, {"frequency_cm-1": 229, "symmetry": "A", "area_percent_of_strongest": null, "kinetic_energy_and_motion": "O 83%"}, {"frequency_cm-1": 241, "symmetry": "B", "area_percent_of_strongest": null, "kinetic_energy_and_motion": "O 96%"}, {"frequency_cm-1": 248, "symmetry": "B", "area_percent_of_strongest": null, "kinetic_energy_and_motion": "W 64%, O 29%"}, {"frequency_cm-1": 261, "symmetry": "A", "area_percent_of_strongest": null, "kinetic_energy_and_motion": "O 81%"}, {"frequency_cm-1": 272, "symmetry": "B", "area_percent_of_strongest": null, "kinetic_energy_and_motion": "Ta 40%, O 32%, W 28%"}, {"frequency_cm-1": 276, "symmetry": "A", "area_percent_of_strongest": null, "kinetic_energy_and_motion": "O 88%"}, {"frequency_cm-1": 277, "symmetry": "A", "area_percent_of_strongest": null, "kinetic_energy_and_motion": "O 93%"}, {"frequency_cm-1": 283, "symmetry": "B", "area_percent_of_strongest": null, "kinetic_energy_and_motion": "O 79%, W 16%"}, {"frequency_cm-1": 290, "symmetry": "A", "area_percent_of_strongest": null, "kinetic_energy_and_motion": "O 96%"}, {"frequency_cm-1": 298, "symmetry": "B", "area_percent_of_strongest": null, "kinetic_energy_and_motion": "O 89%"}, {"frequency_cm-1": 298, "symmetry": "A", "area_percent_of_strongest": null, "kinetic_energy_and_motion": "O 92%"}, {"frequency_cm-1": 302, "symmetry": "B", "area_percent_of_strongest": null, "kinetic_energy_and_motion": "O 81%"}, {"frequency_cm-1": 303, "symmetry": "A", "area_percent_of_strongest": null, "kinetic_energy_and_motion": "O 98%"}, {"frequency_cm-1": 306, "symmetry": "B", "area_percent_of_strongest": null, "kinetic_energy_and_motion": "O 60%, Ta 27%"}, {"frequency_cm-1": 313, "symmetry": "B", "area_percent_of_strongest": null, "kinetic_energy_and_motion": "O 87%"}, {"frequency_cm-1": 314, "symmetry": "B", "area_percent_of_strongest": null, "kinetic_energy_and_motion": "O 93%"}, {"frequency_cm-1": 331, "symmetry": "A", "area_percent_of_strongest": null, "kinetic_energy_and_motion": "O 98%"}, {"frequency_cm-1": 337, "symmetry": "B", "area_percent_of_strongest": null, "kinetic_energy_and_motion": "O 87%"}, {"frequency_cm-1": 342, "symmetry": "A", "area_percent_of_strongest": null, "kinetic_energy_and_motion": "O 92%"}, {"frequency_cm-1": 366, "symmetry": "B", "area_percent_of_strongest": null, "kinetic_energy_and_motion": "O 89%"}, {"frequency_cm-1": 380, "symmetry": "A", "area_percent_of_strongest": null, "kinetic_energy_and_motion": "O 85%"}, {"frequency_cm-1": 387, "symmetry": "B", "area_percent_of_strongest": null, "kinetic_energy_and_motion": "O 88%"}, {"frequency_cm-1": 391, "symmetry": "A", "area_percent_of_strongest": null, "kinetic_energy_and_motion": "O 88%"}, {"frequency_cm-1": 398, "symmetry": "A", "area_percent_of_strongest": null, "kinetic_energy_and_motion": "O 86%"}, {"frequency_cm-1": 406, "symmetry": "B", "area_percent_of_strongest": null, "kinetic_energy_and_motion": "O 92%"}, {"frequency_cm-1": 407, "symmetry": "B", "area_percent_of_strongest": null, "kinetic_energy_and_motion": "O 86%"}, {"frequency_cm-1": 414, "symmetry": "A", "area_percent_of_strongest": null, "kinetic_energy_and_motion": "O 81%"}, {"frequency_cm-1": 419, "symmetry": "A", "area_percent_of_strongest": null, "kinetic_energy_and_motion": "O 92%"}, {"frequency_cm-1": 425, "symmetry": "B", "area_percent_of_strongest": null, "kinetic_energy_and_motion": "O 90%"}, {"frequency_cm-1": 434, "symmetry": "B", "area_percent_of_strongest": null, "kinetic_energy_and_motion": "O 84%"}, {"frequency_cm-1": 438, "symmetry": "B", "area_percent_of_strongest": null, "kinetic_energy_and_motion": "O 89%"}, {"frequency_cm-1": 447, "symmetry": "B", "area_percent_of_strongest": null, "kinetic_energy_and_motion": "O 85%"}, {"frequency_cm-1": 453, "symmetry": "A", "area_percent_of_strongest": null, "kinetic_energy_and_motion": "O 96%"}, {"frequency_cm-1": 455, "symmetry": "A", "area_percent_of_strongest": null, "kinetic_energy_and_motion": "O 84%"}, {"frequency_cm-1": 459, "symmetry": "B", "area_percent_of_strongest": null, "kinetic_energy_and_motion": "O 87%"}, {"frequency_cm-1": 465, "symmetry": "A", "area_percent_of_strongest": null, "kinetic_energy_and_motion": "O 91%"}, {"frequency_cm-1": 477, "symmetry": "B", "area_percent_of_strongest": null, "kinetic_energy_and_motion": "O 90%"}, {"frequency_cm-1": 487, "symmetry": "A", "area_percent_of_strongest": null, "kinetic_energy_and_motion": "O 99%"}, {"frequency_cm-1": 495, "symmetry": "A", "area_percent_of_strongest": null, "kinetic_energy_and_motion": "O 98%"}, {"frequency_cm-1": 570, "symmetry": "B", "area_percent_of_strongest": null, "kinetic_energy_and_motion": "O 96%; stretches Ta–O and W–O"}, {"frequency_cm-1": 589, "symmetry": "A", "area_percent_of_strongest": null, "kinetic_energy_and_motion": "O 97%; stretches Ta–O"}, {"frequency_cm-1": 598, "symmetry": "B", "area_percent_of_strongest": null, "kinetic_energy_and_motion": "O 96%; stretches Ta–O and W–O"}, {"frequency_cm-1": 620, "symmetry": "A", "area_percent_of_strongest": null, "kinetic_energy_and_motion": "O 98%; stretches Ta–O"}, {"frequency_cm-1": 633, "symmetry": "A", "area_percent_of_strongest": null, "kinetic_energy_and_motion": "O 98%; stretches W–O"}, {"frequency_cm-1": 643, "symmetry": "B", "area_percent_of_strongest": null, "kinetic_energy_and_motion": "O 95%; stretches W–O and Ta–O"}, {"frequency_cm-1": 679, "symmetry": "B", "area_percent_of_strongest": null, "kinetic_energy_and_motion": "O 95%; stretches Ta–O"}, {"frequency_cm-1": 688, "symmetry": "A", "area_percent_of_strongest": null, "kinetic_energy_and_motion": "O 95%; stretches Ta–O"}, {"frequency_cm-1": 695, "symmetry": "B", "area_percent_of_strongest": null, "kinetic_energy_and_motion": "O 95%; stretches W–O and Ta–O"}, {"frequency_cm-1": 696, "symmetry": "A", "area_percent_of_strongest": null, "kinetic_energy_and_motion": "O 95%; stretches W–O"}, {"frequency_cm-1": 706, "symmetry": "B", "area_percent_of_strongest": null, "kinetic_energy_and_motion": "O 94%; stretches Ta–O and W–O"}, {"frequency_cm-1": 723, "symmetry": "A", "area_percent_of_strongest": null, "kinetic_energy_and_motion": "O 94%; stretches W–O"}, {"frequency_cm-1": 747, "symmetry": "A", "area_percent_of_strongest": null, "kinetic_energy_and_motion": "O 96%; stretches W–O"}, {"frequency_cm-1": 766, "symmetry": "B", "area_percent_of_strongest": null, "kinetic_energy_and_motion": "O 91%; stretches W–O and Ta–O"}, {"frequency_cm-1": 801, "symmetry": "B", "area_percent_of_strongest": null, "kinetic_energy_and_motion": "O 90%; stretches W–O"}, {"frequency_cm-1": 903, "symmetry": "A", "area_percent_of_strongest": null, "kinetic_energy_and_motion": "O 95%; stretches Ta–O"}, {"frequency_cm-1": 959, "symmetry": "B", "area_percent_of_strongest": null, "kinetic_energy_and_motion": "O 97%; stretches Ta–O and W–O"}, {"frequency_cm-1": 965, "symmetry": "A", "area_percent_of_strongest": null, "kinetic_energy_and_motion": "O 98%; stretches Ta–O and W–O"}, {"frequency_cm-1": 976, "symmetry": "B", "area_percent_of_strongest": null, "kinetic_energy_and_motion": "O 99%; stretches Ta–O"}, {"frequency_cm-1": 988, "symmetry": "A", "area_percent_of_strongest": null, "kinetic_energy_and_motion": "O 99%; stretches Ta–O and W–O"}, {"frequency_cm-1": 1010, "symmetry": "B", "area_percent_of_strongest": null, "kinetic_energy_and_motion": "O 99%; stretches W–O"}, {"frequency_cm-1": 1012, "symmetry": "A", "area_percent_of_strongest": null, "kinetic_energy_and_motion": "O 98%; stretches W–O"}], "optical_modes_by_where_symmetry_allows_them": {"Raman and infrared": "43A + 44B"}, "mean_electronic_permittivity": 3.74}, "ground_state": {"method": "r²SCAN", "program": "dft", "energy_above_hull_meV_per_atom": 111, "magnetic_order": "none"}, "notes_on_the_results": {"notes": ["Its lines under 50 cm⁻¹ aren't counted among the strongest, in the shares or in the efficiencies. They lie close to the laser's own line, and their areas go nearly as the inverse square of an unsure frequency. As calculated, and in percent of the strongest line above 50 cm⁻¹, the area is 19 at 34 cm⁻¹.", "By the unsettled areas, the line of largest area above 50 cm⁻¹, at 747 cm⁻¹ and of symmetry A, has an efficiency of 833 × 10⁻⁹ per cm and steradian, and 19% of the area of all the transverse lines above 50 cm⁻¹. Together, they have 4435 × 10⁻⁹ per cm and steradian.", "No strongest line or area counts as a value, since the structure is unstable as calculated.", "In the vibration at 747 cm⁻¹, with the largest move of an atom taken as 0.1 Å, the first-order changes of length include −0.08 to +0.11 Å for W–O (1.79 to 2.07 Å long, and changing most at 1.80) and −0.05 to +0.09 Å for Ta–O (1.81 to 2.06 Å long, and changing most at 1.81).", "For the three strongest lines above 50 cm⁻¹ by the unsettled areas, the sites with at least 15% of the kinetic energy are: O1 (38%) and O7 (26%) in the A line at 747 cm⁻¹; W3 (44%) and W2 (26%) in the A line at 93 cm⁻¹; O4 (42%), O2 (29%) and O9 (22%) in the A line at 620 cm⁻¹. An element's sites are numbered in the structure's order.", "With a least direct gap of only 2.63 eV in r²SCAN, the Raman strengths are rough, and in our test a gap of 1.2 eV gave ZnO the wrong strongest line. They grow fast as a gap narrows, so any error in the gap shows in them, and a laser of 2.33 eV that is near the real gap, or above it, gives other strengths, by resonance.", "An imaginary frequency means that in r²SCAN the crystal would distort along that vibration. Moving the atoms along the vibration at 27i cm⁻¹ would lower the space group to P1.", "The remaining notes are on the crystal's structure and ground state.", "Another structure of this formula, one from OQMD in space group R-3m, lies 77 meV per atom below the crystal."]}, "run_times": {"this_property": ["r²SCAN DFPT Γ-point phonons, permittivity and Born charges with their ground state (30 atoms, 30 k-points, further k-points of its own for the field's response): 4.7 min on 16 vCPUs (Intel Xeon).", "r²SCAN DFPT Raman tensors and χ⁽²⁾ with their ground state (30 atoms, 32 k-points, further k-points of its own for the field's response): 4.9 min on 16 vCPUs (Intel Xeon).", "Together these used 2.6 vCPU-hours."]}}